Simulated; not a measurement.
{"step": "Mo(N(CH3)2)N* + H* → MoN* + HN(CH3)2*", "face": "β-Mo₂N(001)", "about": "Part of a network of reactions for the thermal atomic layer deposition of Mo2N on itself. The slab was cut from the crystal at rev-vdW-DF2's lattice (a = 4.244, c = 7.987 Å), and is 10.3 Å thick, with its lowest 67% of atoms held and Mo and N outermost. In rev-vdW-DF2 it had the lowest surface energy of 12 endings with the film's own formula, of 8 low-index faces that aren't polar, each in its smallest cell. In rev-vdW-DF2's tests of this slab with Cl, CO and an adatom, a finer k-mesh than the energies' moved an energy of adsorption by up to 0.03 eV (1.3%), a wider cell (where the site was the same) by 0.01 eV (0.4%), and more held layers by 0.01 eV (0.6%), where the percentages are of those energies' mean size. In rev-vdW-DF2 3.5% of the bulk crystal's phonon modes are imaginary, down to 125i cm⁻¹, so it may distort, though this slab didn't. By that functional's static energies this ending would take up more N wherever the film is stable, so a lone fragment here binds to a face that would probably be partly covered. Vibrations are taken on a rigid slab, so by the reduced mass the stretch of a bond to one of its N, other than H's, can be a quarter or more too low. The film is taken to be this form of the crystal, though it may grow in another, or be amorphous.", "method": "Plane-wave PAW DFT in our DFT code. rev-vdW-DF2 made the structures and vibrations, from starts that learned potentials proposed, and r²SCAN+rVV10, optB88-vdW and RPBE are single points on those structures. optB88-vdW is close kin to rev-vdW-DF2, so their agreement shows little, and RPBE has no dispersion, so it binds large fragments too weakly. A star marks what is adsorbed. Each fragment is alone in its cell on a clean face, where a film that grows is crowded and rough. Energies are electronic, with no zero-point energy unless they say so. The slab is Mo72N36, with its lowest 72 atoms held, in a cell of 1.08 nm² by 30 Å, with a dipole correction. Its k-mesh is 2×2 shifted for structures and 3×3 shifted for energies, which are extrapolated from a Gaussian smearing of 0.2 eV. Each energy had a search for lower electronic states. rev-vdW-DF2's also tested for a magnet, and the other methods have spin only where it found one. Wavenumbers are with the slab held still, so by the reduced mass the stretch of a bond to one of its atoms is too low, by up to about half where that atom is much the lighter. Reactants and products are each at their lowest found, and apart, from runs that aren't among those timed here. Atoms count as bonded within 1.22 times the sum of their covalent radii plus 0.1 Å, and hollows of different stacking aren't told apart.", "search": "The learned potential PET-MAD began 18 scans and 40 guesses with the bonds half made, and refined the lowest, which it also tried at 24 other places. Another learned potential climbed from 32 copies of the lowest tops. DFT tried 3 of the lowest paths, and a lower one may exist. Moves between sites and conformers are taken to be faster than the step. One calculator jumped between all these structures, which is the likely cause of any warning on its trajectory's energy.", "known_errors": ["Against 15 barriers of small molecules on Ru, Rh, Ir and NiAl, derived from measurements (three are those of functionals that match molecular beams, one of them RPBE), the mean absolute error was 0.41 eV (46% of the mean size) in rev-vdW-DF2, 0.50 (55%) in r²SCAN+rVV10, 0.35 (39%) in optB88-vdW and 0.16 (18%) in RPBE. On average rev-vdW-DF2 put the 7 from the gas 0.56 eV (77%) too low, the 5 splittings on the surface 0.29 eV (31%) too low and the 3 recombinations 0.28 eV (22%) too high. In rev-vdW-DF2, 29 differences between them of over 0.2 eV (0.87 on average) were 58% off, and 86% had the right sign. So rev-vdW-DF2 missed our pass mark (0.2 eV and 25%, with differences under 50% off and 85% right in sign). RPBE met it. Trends between faces are barely tested. No measured case had a halogen, a precursor or a large ligand, or was on Mo or a silicide.", "In all 26 whole reactions that were checked against tabulated enthalpies (of metal halides, carbonyls and RuO₄), all four methods put the way from the gaseous precursor to the film too far uphill, by a mean 1.6 to 1.9 eV a molecule (47% to 57% of the mean size). Their spread doesn't show this error, and how it's shared among the steps is unknown.", "A random 162 steps were searched again on PET-MAD alone, about three times as hard and from another seed. In rev-vdW-DF2 its top was over 0.1 eV lower (about 14% of a typical barrier) in 24, and that much higher in 11. Only 10 of the lower ones were converged saddles that lead to the products, and those were at most 0.5 eV lower.", "As a test of the program alone, VASP made r²SCAN+rVV10 single points on the same structures for 1099 steps of smaller fragments without spin. Its barriers differed from our DFT code's by a mean 0.004 eV (0.6% of their mean size), and by at most 0.03."], "outcome": "The top is a saddle that was converged on DFT's forces, with a negative curvature along its mode. DFT relaxations from its two sides gave the structures before and after it. Those could stop at 0.05 eV/Å, so either may be a shelf and no true minimum. It's the highest point of a path of several stages, not all of which DFT followed.", "top_above_the_reactants_eV": {"rev-vdW-DF2": 1.72, "r²SCAN+rVV10": 1.78, "optB88-vdW": 1.75, "RPBE": 1.71, "range": "0.07 eV, 4% of their mean size (0.06 eV without RPBE)"}, "reaction_energy_eV": {"rev-vdW-DF2": 0.82, "r²SCAN+rVV10": 0.92, "optB88-vdW": 0.75, "RPBE": 0.77, "range": "0.17 eV, 21% of their mean size (0.17 eV without RPBE)", "signs": "agree"}, "rates": {"about": "By transition-state theory, at kT/h over the highest in free energy of the top and the two sides, with no tunnelling, diffusion or count of equivalent paths. Where two fragments meet, a constant is per site, and is to be multiplied by both coverages. The adsorbate's atoms vibrate harmonically on a rigid slab, with imaginary modes and those under 50 cm⁻¹ raised to that, which understates the entropy of what is loosely bound.", "°C": [200, 300, 400], "forward": {"rev-vdW-DF2_zero_point_change_to_the_top_eV": 0.02, "rev-vdW-DF2_prefactor_over_the_top_at_300_°C_per_s": "3.4e+12", "log10_rate_constant_per_s": {"rev-vdW-DF2": [-6.0, -2.7, -0.5], "r²SCAN+rVV10": [-6.6, -3.3, -0.9], "optB88-vdW": [-6.3, -3.0, -0.7], "RPBE": [-5.9, -2.7, -0.4], "range": [0.7, 0.6, 0.5], "range_without_RPBE": [0.6, 0.6, 0.4]}}, "backward": {"rev-vdW-DF2_zero_point_change_to_the_top_eV": -0.21, "rev-vdW-DF2_prefactor_over_the_top_at_300_°C_per_s": "1.6e+12", "log10_rate_constant_per_s": {"rev-vdW-DF2": [4.9, 6.2, 7.2], "r²SCAN+rVV10": [5.2, 6.5, 7.4], "optB88-vdW": [3.8, 5.3, 6.4], "RPBE": [4.4, 5.8, 6.8], "range": [1.4, 1.2, 1.0], "range_without_RPBE": [1.4, 1.2, 1.0]}}}, "in_rev-vdW-DF2": {"apart": {"Mo(N(CH3)2)N*": "Mo to 4 Mo; N to 1 Mo (×2)", "H*": "H to 4 Mo", "MoN*": "Mo to 4 Mo; N to 2 Mo", "HN(CH3)2*": "N to 1 Mo"}, "along_the_path": {"before": {"eV_against_the_top_on_the_structures_mesh": -1.56, "parting_Mo1–N6_Å": 2.17, "forming_N6–H12_Å": 2.72, "bonded": "Mo to 4 Mo; N to 1 Mo (×2); H to 1 Mo"}, "top": {"eV_against_the_top_on_the_structures_mesh": 0.0, "parting_Mo1–N6_Å": 2.37, "forming_N6–H12_Å": 1.34, "bonded": "Mo to 4 Mo; N to 1 Mo (×2)"}, "after": {"eV_against_the_top_on_the_structures_mesh": -0.35, "parting_Mo1–N6_Å": 2.72, "forming_N6–H12_Å": 1.05, "bonded": "Mo to 4 Mo; N to 1 Mo (×2)"}}, "at_the_top": {"bonds_to_the_slab_Å": {"Mo1–Mo(s)": [2.68, 2.71, 2.75, 2.96], "N6–Mo(s)": [2.29], "N11–Mo(s)": [2.01]}, "own_bonds_Å": {"Mo1–N6": 2.37, "C2–N6": 1.48, "Mo1–C7": 2.56, "N6–C7": 1.47, "Mo1–H9": 2.08, "C7–H9": 1.14, "Mo1–N11": 1.76, "Mo1–H12": 1.86, "N6–H12": 1.34}, "bader_charge_e": -0.58, "bader_charges_e": {"Mo1": 0.73, "C2": 0.29, "N6": -1.0, "C7": 0.24, "N11": -1.02}, "work_function_eV": {"clean": 4.15, "with_it": 3.55}, "d_band_centre_of_the_bonded_atoms_when_clean_eV": -0.3, "largest_move_of_a_slab_atom_Å": 0.15, "wavenumbers_cm-1": "1234i 102 107 118 150 186 192 234 264 282 314 352 405 453 468 710 831 874 1024 1050 1097 1113 1180 1316 1374 1403 1421 1441 1519 1675 2476 2892 2900 2955 2971 2977", "structure_Å": "Mo1 0.00 0.00 1.61; C2 -1.47 -3.22 2.66; H3 -0.79 -3.94 2.16; H4 -2.51 -3.58 2.59; H5 -1.17 -3.16 3.72; N6 -1.36 -1.90 2.01; C7 -2.05 -0.90 2.84; H8 -3.14 -0.99 2.70; H9 -1.90 0.17 2.45; H10 -1.79 -0.97 3.91; N11 1.31 1.17 1.76; H12 -0.03 -1.84 1.85; Mo(s) 1.46 1.35 -0.23; Mo(s) -1.57 -1.69 -0.25; Mo(s) 1.35 -1.57 -0.20; Mo(s) -1.48 1.27 -0.23"}}, "run_times": ["a search for a fragment's poses with the learned potential PET-MAD (119 atoms): 772 s on 16 vCPUs (AMD EPYC).", "a search for a step's saddles with the learned potential PET-MAD (120 atoms): 2,553 s on 16 vCPUs (Intel Xeon).", "rev-vdW-DF2 search for a saddle and its ends in our DFT code, with the learned potential PET-MAD choosing the steps, 2 runs (120 atoms): 2,885 to 2,939 s each on 16 vCPUs (Intel Xeon).", "rev-vdW-DF2 relaxation of a slab in our DFT code (108 atoms): 56 s on 16 vCPUs (AMD EPYC).", "rev-vdW-DF2 single point on a slab in our DFT code, with a search for lower electronic states, 3 runs (108 to 120 atoms): 44 to 1,113 s each on 16 vCPUs (AMD EPYC, Intel Xeon).", "r²SCAN+rVV10 single point on a slab in our DFT code, with a search for lower electronic states, 2 runs (108 to 120 atoms): 206 to 531 s each on 16 vCPUs (AMD EPYC, Intel Xeon).", "optB88-vdW single point on a slab in our DFT code, with a search for lower electronic states, 2 runs (108 to 120 atoms): 107 to 132 s each on 16 vCPUs (AMD EPYC, Intel Xeon).", "RPBE single point on a slab in our DFT code, with a search for lower electronic states, 2 runs (108 to 120 atoms): 61 to 166 s each on 16 vCPUs (AMD EPYC, Intel Xeon).", "searches for saddles and their ends with a learned potential, and not DFT (120 atoms): 40 s on one shared H100.", "rev-vdW-DF2 force constants of an adsorbate by finite differences in our DFT code, 2 runs (120 atoms): 929 to 1,056 s each on 16 vCPUs (AMD EPYC, Intel Xeon)."]}